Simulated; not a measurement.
{"formula": "In5S8", "space_group": "F-43m", "property": "magnetic moments under pressure", "method": {"name": "r²SCAN, from cells of slightly less and more volume with the shape and atoms relaxed, at 0 K", "program": "dft", "known_error": "In our tests of r²SCAN on three strongly magnetic metals, the net moment's fall with pressure was within 12% of the measured one in two of them, but three times too small in YFe₂, and in 29 crystals whose d ln m/d ln V was 1 or more, another meta-GGA found no magnetic order in half, and typically differed by a factor of two in the rest."}, "caution": "The crystal's structure or ground state is in some doubt; see the notes after the results.", "values": {"log_moment_slope_with_log_volume": -0.05, "hydrostatic_bulk_modulus_GPa": 51.9}, "structure": {"cell": {"a": 10.748}, "sites": [["In", "4a", 0, 0, 0], ["In", "16e", 0.3821, 0.3821, 0.3821], ["S", "16e", 0.1341, 0.1341, 0.1341], ["S", "16e", 0.6221, 0.6221, 0.6221]], "relaxed_in": "r²SCAN", "starting_structure": "a calculated one from the Alexandria database"}, "ground_state": {"method": "r²SCAN", "program": "dft", "energy_above_hull_meV_per_atom": 94, "magnetic_order": "ferromagnetic"}, "notes_on_the_results": {"notes": ["With 2% less and more volume (steps of 0.02 in ln V), and the shape and atoms relaxed, in the same magnetic order, the pressure changes by +1.08 and −1.00 GPa, which is a bulk modulus of 51.9 GPa.", "The integral of the spin density's size, which is 0.08 μB per atom, changes by +0.10% when squeezed and by −0.11% when stretched, so d ln m/d ln V is −0.05. The net moment doesn't change.", "The remaining notes are on the crystal's structure and ground state.", "DFT often gives a metal weak moments that the real one lacks, so this one's may not be real."]}, "run_times": {"this_property": ["r²SCAN relaxation in a fixed cell, 3 runs (13 atoms, 7×7×7 k-mesh, spin-polarised): from 18 s (3 steps) to 30 s (4 steps) on 16 vCPUs (AMD EPYC), summing to 70 s."]}}